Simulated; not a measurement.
{"step": "MoOI4* → MoI4* + O*", "face": "Mo(321)", "about": "Part of a network of reactions for the thermal atomic layer deposition of Mo on itself. The slab was cut from the crystal at rev-vdW-DF2's lattice (a = 3.149 Å), and is 8.2 Å thick, with its lowest 45% of atoms held. It has narrow (110) terraces, between close-packed steps. In rev-vdW-DF2's tests of this slab with Cl, CO and an adatom, a finer k-mesh than the energies' moved an energy of adsorption by up to 0.02 eV (0.9%), a wider cell (where the site was the same) by 0.010 eV (0.5%), and more held layers by 0.007 eV (0.4%), where the percentages are of those energies' mean size.", "method": "Plane-wave PAW DFT in our DFT code. rev-vdW-DF2 made the structures and vibrations, from starts that learned potentials proposed, and r²SCAN+rVV10, optB88-vdW and RPBE are single points on those structures. optB88-vdW is close kin to rev-vdW-DF2, so their agreement shows little, and RPBE has no dispersion, so it binds large fragments too weakly. A star marks what is adsorbed. Each fragment is alone in its cell on a clean face, where a film that grows is crowded and rough. Energies are electronic, with no zero-point energy unless they say so. The slab is Mo66, with its lowest 30 atoms held, in a cell of 1.11 nm² by 25 Å, with a dipole correction. Its k-mesh is 2×2 shifted for structures and 3×3 for energies, which are extrapolated from a Gaussian smearing of 0.2 eV. Each energy had a search for lower electronic states. rev-vdW-DF2's also tested for a magnet, and the other methods have spin only where it found one. Wavenumbers are with the slab held still, so by the reduced mass the stretch of a bond to one of its atoms is too low, by up to about half where that atom is much the lighter. Reactants and products are each at their lowest found, and apart, from runs that aren't among those timed here. For a metal complex that any cycle doses, a whole silane, H2, O2, O3 and N2O, that is only among the forms in which it lands from the gas. Free molecules and solids were relaxed in rev-vdW-DF2 too, in cells and meshes of their own, and each method has one cutoff for them and the slab. Atoms count as bonded within 1.22 times the sum of their covalent radii plus 0.1 Å, and hollows of different stacking aren't told apart.", "search": "The learned potential PET-MAD began 18 scans and 40 guesses with the bonds half made, and refined the lowest, which it also tried at 24 other places. Another learned potential climbed from 32 copies of the lowest tops. DFT tried 2 of the lowest paths, and a lower one may exist. Moves between sites and conformers are taken to be faster than the step. One calculator jumped between all these structures, which is the likely cause of any warning on its trajectory's energy.", "known_errors": ["Against 15 barriers of small molecules on Ru, Rh, Ir and NiAl, derived from measurements (three are those of functionals that match molecular beams, one of them RPBE), the mean absolute error was 0.41 eV (46% of the mean size) in rev-vdW-DF2, 0.50 (55%) in r²SCAN+rVV10, 0.35 (39%) in optB88-vdW and 0.16 (18%) in RPBE. On average rev-vdW-DF2 put the 7 from the gas 0.56 eV (77%) too low, the 5 splittings on the surface 0.29 eV (31%) too low and the 3 recombinations 0.28 eV (22%) too high. In rev-vdW-DF2, 29 differences between them of over 0.2 eV (0.87 on average) were 58% off, and 86% had the right sign. So rev-vdW-DF2 missed our pass mark (0.2 eV and 25%, with differences under 50% off and 85% right in sign). RPBE met it. Trends between faces are barely tested. No measured case had a halogen, a precursor or a large ligand, or was on Mo or a silicide.", "In all 26 whole reactions that were checked against tabulated enthalpies (of metal halides, carbonyls and RuO₄), all four methods put the way from the gaseous precursor to the film too far uphill, by a mean 1.6 to 1.9 eV a molecule (47% to 57% of the mean size). Their spread doesn't show this error, and how it's shared among the steps is unknown.", "A random 162 steps were searched again on PET-MAD alone, about three times as hard and from another seed. In rev-vdW-DF2 its top was over 0.1 eV lower (about 14% of a typical barrier) in 24, and that much higher in 11. Only 10 of the lower ones were converged saddles that lead to the products, and those were at most 0.5 eV lower.", "As a test of the program alone, VASP made r²SCAN+rVV10 single points on the same structures for 1099 steps of smaller fragments without spin. Its barriers differed from our DFT code's by a mean 0.004 eV (0.6% of their mean size), and by at most 0.03."], "outcome": "On the lowest proposed path DFT couldn't converge this step's saddle, so the barrier is only an estimate, which may be too high or too low. The top is no stationary point: DFT relaxed it with its reacting coordinates held where PET-MAD's path was highest, and with springs on any other bond within the adsorbate that was about to part. ", "reaction_energy_eV": {"rev-vdW-DF2": -0.31, "r²SCAN+rVV10": -0.38, "optB88-vdW": -0.38, "RPBE": -0.43, "range": "0.12 eV, 32% of their mean size (0.07 eV without RPBE)", "signs": "agree"}, "in_rev-vdW-DF2": {"apart": {"MoOI4*": "Mo to 6 Mo; I to 5 Mo (×2); I to 2 Mo; O to 3 Mo", "MoI4*": "Mo to 4 Mo; I to 2 Mo (×3); I to 3 Mo", "O*": "O to 3 Mo"}, "at_the_top": {"bonds_to_the_slab_Å": {"Mo1–Mo(s)": [2.73, 2.86, 2.92, 2.99, 3.08, 3.32], "I3–Mo(s)": [2.94, 3.01, 3.02, 3.14, 3.15], "I4–Mo(s)": [2.97, 3.04, 3.11, 3.32, 3.35], "I5–Mo(s)": [2.78, 2.82], "O6–Mo(s)": [2.04, 2.08, 2.15]}, "own_bonds_Å": {"Mo1–I2": 2.79, "Mo1–I3": 3.08, "Mo1–I4": 2.92, "Mo1–I5": 2.87, "Mo1–O6": 2.41}, "bader_charge_e": -1.99, "bader_charges_e": {"Mo1": 0.58, "I2": -0.43, "I3": -0.34, "I4": -0.34, "I5": -0.34, "O6": -1.1}, "work_function_eV": {"clean": 4.45, "with_it": 4.8}, "d_band_centre_of_the_bonded_atoms_when_clean_eV": -0.19, "largest_move_of_a_slab_atom_Å": 0.13, "wavenumbers_cm-1": "13 31 49 50 55 61 68 79 82 92 102 117 139 149 186 209 364 479"}}, "notes": ["Past the top further bonds part, to give MoI2* + 2 I* + O*, so the path doesn't end at the equation's products, and any backward rate follows only from detailed balance.", "No barrier was sought between the gas and its adsorbed state."], "run_times": ["a search for a fragment's poses with the learned potential PET-MAD (72 atoms): 253 s on 16 vCPUs (AMD EPYC).", "a search for a step's saddles with the learned potential PET-MAD (72 atoms): 1,047 s on 16 vCPUs (AMD EPYC).", "rev-vdW-DF2 search for a saddle and its ends in our DFT code, with the learned potential PET-MAD choosing the steps, 2 runs (72 atoms): 530 to 5,105 s each on 16 vCPUs (AMD EPYC).", "rev-vdW-DF2 relaxation of a slab in our DFT code (66 atoms): 29 s on 16 vCPUs (AMD EPYC).", "rev-vdW-DF2 single point on a slab in our DFT code, with a search for lower electronic states, 3 runs (66 to 72 atoms): 16 to 307 s each on 16 vCPUs (AMD EPYC).", "r²SCAN+rVV10 single point on a slab in our DFT code, with a search for lower electronic states, 2 runs (66 to 72 atoms): 117 to 152 s each on 16 vCPUs (AMD EPYC).", "optB88-vdW single point on a slab in our DFT code, with a search for lower electronic states, 2 runs (66 to 72 atoms): 36 to 48 s each on 16 vCPUs (AMD EPYC).", "RPBE single point on a slab in our DFT code, with a search for lower electronic states, 2 runs (66 to 72 atoms): 34 to 66 s each on 16 vCPUs (AMD EPYC).", "searches for saddles and their ends with a learned potential, and not DFT (72 atoms): 33 s on one shared H100.", "rev-vdW-DF2 force constants of an adsorbate by finite differences in our DFT code (72 atoms): 464 s on 16 vCPUs (AMD EPYC)."]}